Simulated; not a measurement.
{"film": "hydrogenated amorphous silicon carbonitride (SiCN:H) with 21% H", "guest": "Ti", "method": "Plane-wave PAW DFT in our DFT code, at Γ, in fixed periodic cells with one added atom of the guest. Many starts were proposed by a learned potential, and r²SCAN found every structure here, with a cutoff of 330 eV, coarse grids and a held total spin. Energies are single points at those structures, with a free spin and the program's search for lower electronic states, in r²SCAN, r²SCAN+rVV10 and PBEsol at 570 eV, and in HSE06 and DD-PBE0 at 510 eV. (The cutoffs are smooth, and the program's warnings quote their upper ends, 10% higher.) Another method may prefer another site, spin or path than r²SCAN's. DD-PBE0 is PBE0 with 1/ε∞ of exact exchange, here 0.23. A full shell with a wide gap was tested for a magnetic state only in r²SCAN. There is no spin–orbit coupling, and no thermal or zero-point term. A cell's highest filled and lowest empty Kohn–Sham levels are given where they lie at the guest, shifted for its images, which can put them outside the gap.", "cells": "The film is modelled by 5 periodic cells, with no surface, which were chosen from 12 for a low energy and a wide gap. The learned potential PET-MAD-S 1.6 then relaxed each, with or without a brief anneal, and kept whichever of 60 or more local disturbances lowered it, and r²SCAN+rVV10 relaxed it to zero stress. This record uses 2 of them. Once relaxed, the first has one twofold N.", "check_against_measurements": "We found no measured energy of solution or charge level to check these against. Ten ions' bonds in silica, two silicate glasses and As₂Se₃ were a mean of 3.7% from those in X-ray absorption, and mostly too long, which missed our mark of 3%. The measured ions have compensating charges nearby, which these lack, and six are in a glass of another composition.", "known_errors": "Cells scatter by a median 0.14 eV, and in 10 trials another seed's first search moved the stablest energy by a mean of 0.15 eV (each about 6% of a typical one), and at worst by 0.65 eV. In cells four times as large, 9 energies at charge +1 moved by a mean of 0.02 eV (about 1%), 16 at +2 by 0.10 eV (2%), and 10 at higher charges by 0.25 eV (5%), and at worst by 0.53 eV. About a tenth of charged sites have a potential that is centred away from the guest, and can be further off. VASP's r²SCAN, at the same structures, differed from 21 energies of solution by a mean of 0.04 eV (1.5%). A search twice as hard found a site over 0.1 eV lower for 16 of 81 charges, and ended that much higher for 3. Real films have rarer and deeper sites, and other defects, than a few small cells do, and their density may differ.", "film_alone": {"atoms_in_a_cell": {"Si": 46, "N": 32, "C": 26, "H": 28}, "density_g_per_cm3": 2.51, "r²SCAN_permittivity_at_Γ_as_a_median_of_three_cells": {"static": 7.48, "optical": 4.29}, "gap_at_Γ_eV": {"r²SCAN": 3.16, "r²SCAN+rVV10": 3.14, "PBEsol": 2.68, "HSE06": 3.91, "DD-PBE0": 4.5}, "flaws_summed_over_these_cells": {"N with 2 bonds": 1, "C with 5 bonds": 1, "Si with 5 bonds": 1, "N with 4 bonds": 1}}, "definitions": "An energy of solution is that of moving one atom from its own crystal (hcp Ti, relaxed in each semilocal method on a dense mesh), or from the vacuum, to the lowest site found in a cell. Any electrons go to or from the middle of that method's gap. A real contact sets another Fermi level, and each eV higher adds the charge × 1 eV, so a negative energy needn't mean that the metal dissolves. A charge is the whole cell's, and needn't be the guest's oxidation state. Its images are corrected by Kumagai and Oba's scheme. Charges from 0 to +4 were tried. A learned potential relaxed over 100 starts in a cell, in its voids and its bonds, and at each charge r²SCAN relaxed the lowest few and some others. In cell 2 r²SCAN also started from low sites found there for V. The guest replaces no atom, so a slow reaction with the film could end lower. A charge has values only if r²SCAN leaves no loose electron, hole or spin in the film in at least half of the cells, though the film's own bonds may take up or give a pair of electrons. A level under 0 or over the gap lies in a band. Two of the film's atoms count as bonded up to 0.33 Å over their covalent radii's sum, unless both are Si, Ge, B or P and they share two or more N, O or C neighbours. A bond is listed as broken or made only if their distance also changes by over 0.5 Å, and a metal's contacts with metals, Si or Ge aren't listed.", "stablest_charge_at_mid-gap": {"r²SCAN": "0", "r²SCAN+rVV10": "0", "PBEsol": "0", "HSE06": "0", "DD-PBE0": "0"}, "references'_moments_μB": {"the_free_atom": {"r²SCAN": 4.0, "r²SCAN+rVV10": 4.0, "PBEsol": 4.0, "HSE06": 2.0, "DD-PBE0": 2.0}}, "mean_charge_levels_over_the_valence_edge_eV": {"r²SCAN": {"+2/0": 0.8}, "r²SCAN+rVV10": {"+4/+2": -0.65, "+2/0": 0.79}, "PBEsol": {"+4/+2": -0.62, "+2/0": 0.69}, "HSE06": {"+4/+2": -0.11, "+2/+1": 1.31, "+1/0": 1.4}, "DD-PBE0": {"+4/+2": 0.18, "+2/+1": 1.6, "+1/0": 1.68}}, "methods_agree_on": {"the_stablest_charge": true, "the_sign_from_its_crystal": true, "the_sign_from_the_free_atom": true}, "by_charge": {"+3": {"mean_from_its_crystal_eV": {"r²SCAN+rVV10": 1.33, "PBEsol": 1.39}, "mean_from_the_free_atom_eV": {"r²SCAN+rVV10": -3.54, "PBEsol": -4.43, "HSE06": -3.04, "DD-PBE0": -3.09}, "r²SCAN_lowest_sites": {"cell 1": {"charge_correction_in_that_eV": 1.98, "film's_bonds_changed": {"broken": {"Si–N": 4, "Si–H": 1, "Si–C": 2}, "made": {"Si–N": 2, "Si–Si": 1, "Si–C": 1, "C–H": 1}}, "neighbours_Å": "N 1.86, N 1.97, N 2.04, N 2.22, N 2.24, H 2.34, C 2.77", "cell's_moment_μB": 1.0, "guest's_Hirshfeld_moment_μB": 0.17, "highest_filled_level": {"over_the_film's_valence_edge_eV": -1.0, "share_on_the_guest": 0.12}, "lowest_empty_level": {"over_the_film's_valence_edge_eV": 0.35, "share_on_the_guest": 0.39}}, "cell 2": {"from_its_crystal_eV": 2.22, "charge_correction_in_that_eV": 1.83, "film's_bonds_changed": {"broken": {"Si–N": 3}, "made": {"Si–N": 1}}, "neighbours_Å": "N 1.97, N 1.97, H 2.04, N 2.14, Si 2.84, C 2.94", "guest's_Bader_charge_e": 1.74, "cell's_moment_μB": 1.0, "guest's_Hirshfeld_moment_μB": 0.81, "highest_filled_level": {"over_the_film's_valence_edge_eV": -0.8, "share_on_the_guest": 0.64}, "lowest_empty_level": {"over_the_film's_valence_edge_eV": 0.21, "share_on_the_guest": 0.26}}}}, "+4": {"mean_from_its_crystal_eV": {"r²SCAN+rVV10": 3.37, "PBEsol": 3.19}, "mean_from_the_free_atom_eV": {"PBEsol": -2.63, "HSE06": -1.16, "DD-PBE0": -1.2}, "r²SCAN_lowest_sites": {"cell 1": {"charge_correction_in_that_eV": 3.18, "film's_bonds_changed": {"broken": {"Si–N": 3, "Si–H": 1, "Si–C": 1}, "made": {"Si–N": 3, "Si–C": 1}}, "guest's_Bader_charge_e": 1.88, "cell's_moment_μB": 0, "lowest_empty_level": {"over_the_film's_valence_edge_eV": -0.32, "share_on_the_guest": 0.68}}, "cell 2": {"from_its_crystal_eV": 4.62, "charge_correction_in_that_eV": 3.28, "film's_bonds_changed": {"broken": {"Si–N": 3}, "made": {"Si–N": 1}}, "neighbours_Å": "N 1.87, N 1.91, H 2.01, N 2.06, Si 2.89, C 2.92", "guest's_Bader_charge_e": 1.96, "cell's_moment_μB": 0, "lowest_empty_level": {"over_the_film's_valence_edge_eV": -0.98, "share_on_the_guest": 0.65}}}}}, "doubts": ["Some of these results are doubtful; see the notes after them."], "notes_on_the_results": {"doubts": ["No lower charge than the stablest was tried.", "At charge 0 in cell 1, the guest binds to or undoes a flaw of the cell's own (C with 5 bonds, N with 2 bonds), which may hold some of the charge, and may be rarer in a real film.", "At charge 0 in cell 2, the guest binds to or undoes a flaw of the cell's own (Si with 5 bonds), which may hold some of the charge, and may be rarer in a real film.", "At charge +1 in cell 1, the guest binds to or undoes a flaw of the cell's own (C with 5 bonds, N with 2 bonds), which may hold some of the charge, and may be rarer in a real film.", "At charge +1 in cell 1, a site that was lower only by the film's own settling was passed over.", "At charge +1 in cell 2, the guest binds to or undoes a flaw of the cell's own (N with 4 bonds, Si with 5 bonds), which may hold some of the charge, and may be rarer in a real film.", "At charge +2 in cell 1, the guest binds to or undoes a flaw of the cell's own (C with 5 bonds, N with 2 bonds), which may hold some of the charge, and may be rarer in a real film.", "At charge +2 in cell 2, the guest binds to or undoes a flaw of the cell's own (N with 4 bonds, Si with 5 bonds), which may hold some of the charge, and may be rarer in a real film.", "At charge +3 in cell 1, the guest binds to or undoes a flaw of the cell's own (N with 2 bonds), which may hold some of the charge, and may be rarer in a real film.", "At charge +3 in cell 1, the film ends 1.03 eV lower in r²SCAN once the guest is taken out again, and that gain isn't counted.", "At charge +3 in cell 2, the guest binds to or undoes a flaw of the cell's own (N with 4 bonds, Si with 5 bonds), which may hold some of the charge, and may be rarer in a real film.", "At charge +4 in cell 1, the guest binds to or undoes a flaw of the cell's own (N with 2 bonds), which may hold some of the charge, and may be rarer in a real film.", "At charge +4 in cell 1, the film ends 0.90 eV lower in r²SCAN once the guest is taken out again, and that gain isn't counted.", "At charge +4 in cell 2, the guest binds to or undoes a flaw of the cell's own (N with 4 bonds, Si with 5 bonds), which may hold some of the charge, and may be rarer in a real film."]}, "run_times": ["the guest's starting places, by geometry alone, 2 runs: 13 to 15 s each on 4 vCPUs (AMD EPYC 9755).", "relaxations with a learned potential, and not DFT, 20 runs (133 atoms): 4 to 33 s each on one shared H100.", "relaxations at each charge, in r²SCAN at the searches' cutoff, in our DFT code, 2 runs (133 atoms): 203 to 225 s each on one H100.", "relaxations at each charge, in r²SCAN at the searches' cutoff, in our DFT code, 8 runs (133 atoms): 152 to 2,213 s each on 4 vCPUs (AMD EPYC 9755).", "single points in r²SCAN, then r²SCAN+rVV10, then PBEsol, with the search for lower states, in our DFT code, 12 runs (132 to 133 atoms): 62 to 437 s each on 8 vCPUs (AMD EPYC, AMD EPYC 9755).", "single points in HSE06, then DD-PBE0, with the search for lower states, in our DFT code, 2 runs (132 atoms): 12 s each on one H200.", "relaxations of the film with the guest taken out, in r²SCAN at the searches' cutoff, in our DFT code, 4 runs (132 atoms): 431 to 480 s each on 4 vCPUs (AMD EPYC 9755).", "single points in r²SCAN, with the search for lower states, in our DFT code, 4 runs (132 atoms): 161 to 560 s each on 8 vCPUs (AMD EPYC, AMD EPYC 9755).", "single points in HSE06, then DD-PBE0, with the search for lower states, in our DFT code, 10 runs (133 atoms): 26 to 44 s each on one H100.", "the free atom in r²SCAN, in our DFT code (1 atoms): 245 s on 8 vCPUs (AMD EPYC).", "the free atom in r²SCAN+rVV10, in our DFT code (1 atoms): 95 s on 8 vCPUs (AMD EPYC).", "the free atom in PBEsol, in our DFT code (1 atoms): 60 s on 8 vCPUs (AMD EPYC).", "the free atom in HSE06, in our DFT code (1 atoms): 80 s on 8 vCPUs (AMD EPYC).", "the free atom in DD-PBE0, in our DFT code (1 atoms): 108 s on 8 vCPUs (AMD EPYC).", "the guest's own crystal, relaxed in r²SCAN, in our DFT code (2 atoms): 14 s on 8 vCPUs (AMD EPYC).", "the guest's own crystal, relaxed in r²SCAN+rVV10, in our DFT code (2 atoms): 18 s on 8 vCPUs (AMD EPYC).", "the guest's own crystal, relaxed in PBEsol, in our DFT code (2 atoms): 10 s on 8 vCPUs (AMD EPYC)."]}